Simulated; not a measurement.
{"formula": "MgZn2WO6", "space_group": "R3", "property": "lattice thermal conductivity", "of": {"temperature_K": 600}, "method": {"name": "the phonons' Boltzmann equation with three-phonon, four-phonon and isotope scattering, and wave-like tunnelling between branches, on forces from r²SCAN", "program": "The DFT code, phono3py 4.13 and FourPhonon 1.3, with our own scripts for the force constants", "known_error": "In our tests near 300 K, some in PBEsol, crystals that were too anharmonic for this method or had imaginary modes came out at 0.3 to 4 times the measured value."}, "notes": ["Mg and Zn are ordered here on sites with like surroundings, over which a real sample may mix them at random. The conductivity is the ordered model's. Scattering by disorder is left out, so the disordered alloy's may be several times lower, above all where it mixes unlike masses.", "An element's sites are numbered in the order in which the structure lists them.", "Wavevectors q are in the reciprocal axes of the conventional cell.", "The values leave out spin–orbit coupling.", "The remaining notes are on the crystal's structure and ground state.", "In a wide-gap oxide of Ti, V, Nb, Ta, Mo or W, the gap in r²SCAN is typically 0 to 15% below the measured edge of absorption, by our tests."], "caution": "Some of these results are doubtful; see the notes after them.", "values": {"conductivity_W_per_m_K": null}, "structure": {"cell": {"a": 5.166, "c": 13.817}, "sites": [["Mg", "3a", 0, 0, 0], ["Zn", "3a", 0, 0, 0.2451], ["Zn", "3a", 0, 0, 0.709], ["W", "3a", 0, 0, 0.4974], ["O", "9b", 0.0178, 0.7167, 0.5931], ["O", "9b", 0.0376, 0.3449, 0.0958]], "relaxed_in": "r²SCAN", "starting_structure": "a calculated one from the Alexandria database"}, "ground_state": {"method": "r²SCAN", "program": "dft", "energy_above_hull_meV_per_atom": 65, "magnetic_order": "none"}, "notes_on_the_results": {"notes": ["The conductivity isn't settled, since at 600 K the calculated widths of its phonons are on average 9.6% of their frequencies, and we trust this perturbation theory only up to 8%. The fitted force constants give no imaginary phonon.", "The solution itself came to 1.83 W/(m K), as a mean over directions. That and the figures below may be far off, and count as no values. In our tests, crystals that were too anharmonic mostly came out at 0.4 to 0.9 times their measured conductivities, but CuI at 4 times. The force constants were fitted to the forces in 142 randomly displaced supercells, with Born charges found by perturbation theory with r²SCAN.", "By direction, the solution came to 1.85 W/(m K) in the plane of a and b, and 1.80 along c.", "The heat capacity is 3.60 MJ/(m³ K). In displacements as large as classical thermal motion's, the cubic forces are 22% of the harmonic ones. The strongest bonds set that figure, which says little of a loosely held atom. Over all the modes, most of which carry little heat, the phonons' widths are on average 9.6% of their frequencies. Four-phonon collisions make 20% of the scattering of those that carry the heat.", "Half of the heat is carried by phonons below 56 cm⁻¹, and nine tenths below 277, in a spectrum that reaches 847 and whose widest gap runs from 782 to 825. Half is carried by free paths of over 12 nm, in modes that hold 0.34% of the heat capacity. Half is carried by phonons that are faster than 3.1 km/s, and half by those that live longer than 3.1 ps. These medians follow whichever modes still carry the heat, so more scattering can raise them.", "By frequency, in steps of 50 cm⁻¹ from zero, the shares of the heat are 47, 28, 7, 5, 1, 3, 3 and 2%, with 4% above 400. By branch, counted from the lowest at each wavevector, the first 6 carry 16, 30, 23, 11, 2 and 2%, and the other 24 together 17%.", "These are the 8 modes with the largest shares of the heat on this mesh of 1,089 wavevectors, each with its number of equivalent wavevectors, its frequency, speed and lifetime, and their joint share: branch 3 at q = (1/11, 0, 0), ×6, 42 cm⁻¹, 5.8 km/s, 6.9 ps, 7.4%; branch 1 at q = (1/11, 0, 0), ×6, 22 cm⁻¹, 3.2 km/s, 20 ps, 6.6%; branch 3 at q = (0, 0, 1/3), ×2, 48 cm⁻¹, 5.4 km/s, 12 ps, 5.1%; branch 2 at q = (1/11, 0, 0), ×6, 23 cm⁻¹, 3.4 km/s, 14 ps, 5.0%; branch 2 at q = (1/11, 0, 1/3), ×6, 37 cm⁻¹, 3.2 km/s, 14 ps, 4.8%; branch 2 at q = (0, 1/11, 1/3), ×6, 37 cm⁻¹, 3.2 km/s, 11 ps, 3.7%; branch 1 at q = (0, 1/11, 1/3), ×6, 35 cm⁻¹, 3.1 km/s, 9.0 ps, 2.8%; branch 2 at q = (1/11, 1/11, 0), ×6, 40 cm⁻¹, 3.2 km/s, 7.2 ps, 1.9%. The modes nearest Γ also stand for the longer waves that the mesh misses, so their shares, and those of the lowest frequencies, depend on the mesh. The four-phonon rates are sampled at random, so the lifetime and share of a mode that is scattered mostly that way can be far off.", "It would be 17% higher without four-phonon scattering, the same with one isotope of each element, and the same by relaxation times, which treat every collision as resisting the flow. Tunnelling between modes gives 41% of it, or 0.75 W/(m K), which is left out of the shares of the heat above. Our own correction for the longest sound waves, which phono3py's mesh samples poorly, gives 10% of the conductivity. In grains of 100 nm, whose walls scatter every phonon, it is 1.63 W/(m K), or 89% as much. That includes 0.75 W/(m K) of tunnelling, which was calculated again with the walls' scattering added to the modes' widths. Of the heat in those grains, tunnelling aside, half is carried below 68 cm⁻¹ and nine tenths below 301, and the lowest three branches carry 63%. With tunnelling, the conductivity within such a grain is 1.66 W/(m K) along a, 1.66 along b and 1.58 along c. Tunnelling isn't calculated again for the mean values without four-phonon scattering and with one isotope of each element, but is held at 0.75 W/(m K).", "By the fitted force constants, the lowest optical mode at Γ is 64 cm⁻¹, moving the atoms mostly along c, with 85% of its kinetic energy on Zn (83% on Zn1); and the lowest mode of the waves that double the cell, at q = (1/2, 0, 1/2), is 50 cm⁻¹, moving the atoms mostly along c, with 92% of its kinetic energy on Zn (88% on Zn1). A mode can be low because its atoms are heavy, so these shares needn't show which atom is held most loosely.", "At 600 K its phonons are strongly damped. Heat then also shifts their frequencies, which is left out, and can change the value by a third or more.", "A separate calculation of its harmonic spectrum, by frozen waves, found no imaginary mode at its own wavevectors."]}, "run_times": {"this_property": ["Drawing of randomly displaced supercells: 1 s on 4 vCPUs (AMD EPYC).", "r²SCAN single point, 144 runs: from 8 s (30 atoms, 12 k-points) to 28 s (50 atoms, 9 k-points) on 4 vCPUs, summing to 40 min.", "r²SCAN single point, 2 runs (50 atoms, 12 k-points): 9 to 11 s each on 16 vCPUs.", "r²SCAN DFPT permittivity and Born charges with their ground state (10 atoms, 98 k-points, further k-points of its own for the field's response): 9 s on 16 vCPUs (AMD EPYC).", "phono3py and FourPhonon, phonon Boltzmann transport with three-phonon scattering and randomly sampled four-phonon processes, after a fit of force constants to given forces (10 atoms, 1,089 three-phonon q-points): 5.0 min on 16 vCPUs (AMD EPYC).", "Together these used 4.1 vCPU-hours."]}}